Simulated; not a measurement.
{"formula": "Cs2SrV3F12", "space_group": "C2/m", "property": "orbital make-up of the electronic states", "method": {"name": "r²SCAN+U (U = 1 eV on V), with Löwdin's projections of the states", "program": "our DFT code", "known_error": "In our tests on eleven compounds of Cr to Ni, VASP's U, which acts on other orbitals than our DFT code's, gave the d states 1 to 9 points more of the valence edge, in one made the lowest empty state another band's, and moved the d states' centre up by up to 0.4 eV and the anion's p down by up to 0.6 in the five where those were compared, while another choice of orbitals often changes a share by 10 to 60% of itself."}, "notes": ["Our DFT code projects the states on free atoms' orbitals, made orthogonal by Löwdin's method, and our own script averages over energy, so counts and shares are approximate.", "A shell's centre is the mean energy of the middle 80% of its filled states, over all its element's atoms, and its marks are the means around their 10% and 90% points. Its count includes its share of the bonds, so a formally empty shell has one too.", "What a shell has below the lowest energy that is counted, as in the 2s bands of N, O and F, is left out, so its count can be short.", "Energies are from the valence-band top, and states are counted down to −12 eV, or −17 for Cs 5p. A shell may have gaps between its marks, so its centre is a mean and needn't be a level. Weight in a distant band can pull a mark far out, and the centre too.", "The U lowers the filled states of the shell that it acts on and raises the empty ones, so these figures depend on its size.", "The shares of the highest filled and the lowest empty state are means over any states that are degenerate with them. Those within 0.3 eV can differ, since a flatter band nearby can outweigh that state.", "The rest of the states lies in shells that aren't named, such as most elements' outer s, or in no orbital, as between the atoms. Most metals' empty p shells aren't projected on, so their neighbours' counts and shares take in part of that weight.", "The empty d shell of Sr is projected on for the shares, and not for the counts.", "The empty d shell of Cs isn't projected on, so the other atoms' shares take in part of that weight.", "The d shell of Sr is wide enough to take in part of the neighbours' states, so its weight in the filled states can be too high.", "These states are calculated without spin–orbit coupling, which would split Cs 5p.", "The remaining notes are on the crystal's structure and ground state.", "In our tests on five chlorides and bromides, the gap in r²SCAN with a U was up to 1.5 eV too narrow. We have tested no fluoride, whose gap may be several eV too narrow.", "r²SCAN+U can choose the wrong magnetic order, or give one to a crystal that really has none.", "With a U, an order of the d orbitals can distort a crystal far more than it really does."], "caution": "The crystal's structure or ground state is in some doubt; see the notes after the results.", "values": {"filled_shells": {"Cs 5p": {"electrons_per_atom": 6.0, "centre_eV": -8.93, "lower_mark_eV": -9.1, "upper_mark_eV": -7.9}, "V 3d": {"electrons_per_atom": 3.1, "centre_eV": -2.71, "lower_mark_eV": -7.4, "upper_mark_eV": -0.1}, "F 2p": {"electrons_per_atom": 5.7, "centre_eV": -6.1, "lower_mark_eV": -7.6, "upper_mark_eV": -5.0}}, "shares_within_0.3_eV_of_the_valence_band_top_percent": {"V 3d": 91, "F 2p": 8, "the rest": 1}, "shares_within_0.3_eV_of_the_conduction_band_bottom_percent": {"V 3d": 86, "F 2p": 12, "the rest": 2}, "shares_of_the_highest_filled_state_percent": {"V 3d": 90, "F 2p": 9, "the rest": 1}, "shares_of_the_lowest_empty_state_percent": {"V 3d": 87, "F 2p": 11, "the rest": 3}, "other_spins_edge_below_the_valence_band_top_eV": 4.81, "other_spins_edge_above_the_conduction_band_bottom_eV": 1.8, "top_and_bottom_have_opposite_spins": false}, "structure": {"cell": {"a": 12.788, "b": 7.5, "c": 7.748, "beta": 126.12}, "sites": [["Cs", "4i", 0.3944, 0, 0.6382], ["Sr", "2a", 0, 0, 0], ["V", "2c", 0, 0, 0.5], ["V", "4e", 0.25, 0.25, 0], ["F", "4i", 0.1002, 0, 0.3725], ["F", "4i", 0.2426, 0, 0.0841], ["F", "8j", 0.1171, 0.2012, 0.7009], ["F", "8j", 0.1165, 0.288, 0.0375]], "relaxed_in": "r²SCAN+U (U = 1 eV on V)", "starting_structure": "a calculated one from the Alexandria database"}, "ground_state": {"method": "r²SCAN+U", "program": "our DFT code", "energy_above_hull_meV_per_atom": 11, "magnetic_order": "ferromagnetic", "kind_of_order_is_decided_in_this_method": false}, "notes_on_the_results": {"notes": ["The highest energy at which Cs 5p holds most of the states is −8.72 eV, and the next band begins 0.35 eV above that.", "The remaining notes are on the crystal's structure and ground state.", "The crystal's relaxation moved far from the starting structure.", "The crystal's relaxation began in space group R-3m with 18 atoms in the primitive cell, and didn't keep that symmetry.", "The magnetic order is undecided, since the lowest states are too close to rank with confidence.", "The electrons with a U may settle in several states, and this is the lowest that a search found in this cell."]}, "run_times": {"this_property": ["Our DFT code, r²SCAN+U single point with density of states, 2 runs (18 atoms, 6×6×6 k-mesh, 11×11×11 k-mesh for the density of states, spin-polarised): 4.7 to 4.8 min each on 16 vCPUs (Intel Xeon).", "Of these, the runs added for the analysis of the shells (methods run: r²SCAN+U) used 75 vCPU-minutes.", "Of these, the runs added for the analysis of the band edges (methods run: r²SCAN+U) used 77 vCPU-minutes.", "A calculation may also rest on runs that weren't added for it."]}}